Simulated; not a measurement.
{"formula": "K2Cd2OSe2", "space_group": "C2/m", "property": "phonon spectrum", "method": {"name": "harmonic phonons by finite displacements in r²SCAN+rVV10", "program": "The DFT code for the forces and phonopy 4.13 for the interpolation, with our own scripts for the force constants and sums", "known_error": "In our tests of r²SCAN on insulators without moments, the highest optical frequency at Γ, without any longitudinal shift, was typically 1.3% from the measured one (91 crystals) and the entropy at 298 K 1.2% (62), with nine in ten within about 6 and 4%, but one soft polar mode was 30% too low."}, "notes": ["The force constants are from frozen waves at 6 distinct wavevectors, on a superlattice that is at least 8 Å across.", "The LO–TO splitting is from Born charges and ε∞ found by perturbation theory with r²SCAN.", "The optical frequencies at Γ are without the shift of the longitudinal modes.", "On a superlattice under 10 Å across the displacements may be off by 5% or more, since it has few of the long waves on which they rest.", "The sums over the modes are given whether or not the crystal survives to each temperature, and leave out anharmonicity and thermal expansion.", "An instability between the calculated wavevectors could be missed, as could a weak one to a uniform strain.", "The Debye temperature is that of a Debye spectrum with the same mean frequency, and can lie far from the usual one, which rests on the sound waves.", "The dispersion's lines are in the reciprocal axes of the conventional cell, and run from Γ up to the wave that doubles the primitive cell. A point with * is interpolated, which is least sure for the lowest branches, and can make a real mode imaginary. At ζ = 0 the longitudinal modes have their shift for that direction. On a superlattice under 10 Å across, a low mode with * can be off by half or more, as one was in our test of HfVGe.", "Wavevectors q are in the reciprocal axes of the conventional cell.", "The remaining notes are on the crystal's structure and ground state.", "The gap of an oxide of Zn, Cd, In or tetravalent Sn in r²SCAN+rVV10 is often half the real one."], "values": {"has_imaginary_modes": false, "highest_frequency_cm-1": 639, "optical_frequencies_at_gamma_cm-1": [64, 65, 96, 99, 99, 106, 109, 118, 122, 130, 132, 154, 159, 162, 165, 186, 200, 590], "highest_longitudinal_frequency_at_gamma_cm-1": 639, "frequencies_at_zone_boundary_cm-1": {"q = (0, 0, 1/2)": [29, 38, 51, 63, 65, 89, 89, 100, 102, 115, 126, 126, 127, 127, 151, 161, 163, 168, 207, 219, 591], "q = (1, 0, 1/2)": [32, 39, 42, 48, 76, 96, 101, 102, 106, 108, 116, 120, 126, 131, 153, 168, 169, 171, 197, 198, 623], "q = (1/2, 1/2, 1/2)": [41, 53, 59, 69, 77, 97, 104, 107, 113, 115, 123, 130, 133, 154, 157, 171, 177, 184, 197, 203, 588], "q = (1, 0, 0)": [45, 46, 49, 58, 67, 90, 97, 99, 104, 106, 115, 123, 129, 129, 152, 163, 171, 171, 188, 204, 623], "q = (1/2, 1/2, 0)": [45, 59, 62, 67, 76, 97, 98, 106, 106, 116, 126, 130, 138, 150, 157, 171, 176, 181, 198, 205, 589]}, "dispersion_cm-1": {"(ζ, 0, 0)": {"ζ = 0": [0, 0, 0, 64, 65, 96, 99, 99, 107, 116, 122, 130, 132, 133, 154, 159, 162, 173, 189, 200, 635], "ζ = 1/4*": [14, 14, 28, 64, 65, 94, 98, 100, 105, 115, 123, 127, 131, 136, 152, 157, 164, 173, 190, 201, 633], "ζ = 1/2*": [27, 27, 51, 62, 64, 92, 96, 100, 101, 111, 122, 124, 130, 136, 154, 155, 168, 174, 189, 202, 629], "ζ = 3/4*": [38, 40, 54, 61, 66, 90, 98, 98, 100, 107, 118, 124, 129, 132, 153, 159, 170, 173, 188, 204, 625], "ζ = 1": [45, 46, 49, 58, 67, 90, 97, 99, 104, 106, 115, 123, 129, 129, 152, 163, 171, 171, 188, 204, 623]}, "(0, ζ, 0)": {"ζ = 0": [0, 0, 0, 64, 65, 96, 99, 99, 106, 109, 118, 122, 130, 154, 157, 162, 165, 186, 200, 217, 590], "ζ = 1/4*": [37, 42, 59, 65, 75, 99, 101, 106, 110, 110, 117, 125, 131, 144, 164, 171, 173, 177, 188, 219, 588], "ζ = 1/2*": [49, 59, 59, 66, 77, 97, 102, 103, 111, 112, 124, 131, 137, 150, 157, 171, 176, 185, 192, 207, 589], "ζ = 3/4*": [39, 52, 58, 64, 73, 98, 100, 102, 106, 110, 118, 124, 133, 147, 166, 166, 173, 178, 186, 200, 603], "ζ = 1": [45, 46, 49, 58, 67, 90, 97, 99, 104, 106, 115, 123, 129, 129, 152, 163, 171, 171, 188, 204, 623]}, "(0, 0, ζ)": {"ζ = 0": [0, 0, 0, 64, 65, 96, 99, 99, 107, 109, 122, 130, 130, 132, 154, 159, 162, 172, 200, 230, 591], "ζ = 1/8*": [10, 13, 20, 64, 65, 95, 96, 99, 107, 109, 122, 129, 131, 134, 152, 160, 162, 171, 201, 228, 591], "ζ = 1/4*": [20, 25, 37, 64, 65, 92, 93, 100, 102, 111, 123, 128, 129, 137, 148, 160, 163, 170, 204, 225, 591], "ζ = 3/8*": [26, 34, 47, 63, 65, 90, 90, 100, 100, 113, 125, 126, 127, 132, 149, 161, 163, 169, 206, 221, 591], "ζ = 1/2": [29, 38, 51, 63, 65, 89, 89, 100, 102, 115, 126, 126, 127, 127, 151, 161, 163, 168, 207, 219, 591]}}, "density_of_states": {"bin_width_cm-1": 40, "percent_of_modes": [4, 20, 27, 19, 20, 5, 0, 0, 0, 0, 0, 0, 0, 0, 3, 2]}, "mean_frequency_cm-1": 142, "mean_frequency_by_element_cm-1": {"K": 113, "Cd": 110, "O": 300, "Se": 125}, "debye_temperature_of_the_mean_frequency_K": 273, "widest_gap_cm-1": 358, "branch_groups": [{"branches": 5, "range_cm-1": [0, 79], "kinetic_energy_percent": {"Cd": 59, "Se": 30}}, {"branches": 15, "range_cm-1": [88, 230], "kinetic_energy_percent": {"K": 37, "Se": 30, "Cd": 20, "O": 13}}, {"branches": 1, "range_cm-1": [588, 639], "kinetic_energy_percent": {"O": 95}}], "zero_point_energy_meV_per_atom": 26.5, "vibrational_free_energy_meV_per_atom": {"50 K": 25, "100 K": 19, "200 K": -6, "298 K": -42, "600 K": -196, "1000 K": -460}, "vibrational_entropy_J_per_K_mol_atoms": {"50 K": 6.2, "100 K": 16.4, "200 K": 30.7, "298 K": 40.0, "600 K": 56.9, "1000 K": 69.5}, "isochoric_heat_capacity_J_per_K_mol_atoms": {"50 K": 10.6, "100 K": 18.4, "200 K": 22.5, "298 K": 23.6, "600 K": 24.6, "1000 K": 24.8}, "isochoric_specific_heat_at_298_K_J_per_g_K": 0.347, "mean_on_site_force_constant_N_per_m": {"K": 31, "Cd": 114, "O": 125, "Se": 85}, "rms_displacement_along_one_axis_at_298_K_Å": {"K": 0.145, "Cd": 0.126, "O": 0.144, "Se": 0.123}, "rms_displacement_along_one_axis_at_0_K_Å": {"K": 0.065, "Cd": 0.044, "O": 0.074, "Se": 0.047}, "rms_displacement_by_axis_at_298_K_Å": {"K": {"a": 0.151, "b": 0.144, "c": 0.137}, "Cd": {"a": 0.107, "b": 0.119, "c": 0.149}, "O": {"a": 0.104, "b": 0.162, "c": 0.156}, "Se": {"a": 0.136, "b": 0.111, "c": 0.131}}}, "structure": {"cell": {"a": 12.979, "b": 4.194, "c": 7.393, "beta": 120.93}, "sites": [["K", "4i", 0.4538, 0, 0.7124], ["Cd", "4i", 0.1815, 0, 0.0835], ["O", "2a", 0, 0, 0], ["Se", "4i", 0.1833, 0, 0.709]], "relaxed_in": "r²SCAN+rVV10", "starting_structure": "a calculated one from the Alexandria database"}, "ground_state": {"method": "r²SCAN+rVV10", "program": "dft", "energy_above_hull_meV_per_atom": 31, "magnetic_order": "none"}, "notes_on_the_results": {"notes": ["The zone's boundary is listed only where a wave doubles the cell. The softest mode there has 56% of its kinetic energy on Cd, 30% on Se and 11% on K, and moves the atoms mostly along a. Cd moves furthest."]}, "run_times": {"this_property": ["r²SCAN+rVV10 single point (7 atoms, 192 k-points): 28 s on 4 vCPUs (Intel Xeon).", "r²SCAN+rVV10 single point, 64 runs: from 7 s (7 atoms, 192 k-points) to 37 s (14 atoms, 96 k-points) on 16 vCPUs, summing to 24 min.", "r²SCAN DFPT permittivity and Born charges with their ground state (7 atoms, 108 k-points, further k-points of its own for the field's response): 60 s on 16 vCPUs (Intel Xeon).", "phonopy, phonon spectrum and thermal properties from given force constants (7 atoms): 3 s on 4 vCPUs (Intel Xeon).", "phonopy, phonon density of states from given force constants (7 atoms): 3 s on 4 vCPUs (Intel Xeon).", "phonopy, phonon dispersion from given force constants (7 atoms): 3 s on 4 vCPUs (Intel Xeon).", "Together these used 6.7 vCPU-hours."]}}